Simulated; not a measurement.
{"formula": "Cu2Nb8O21", "space_group": "C2/m", "property": "surface energy and band edges", "of": {"face": "(0 1 0)", "terminations": ["2 Cu, with 6 O at 0.43 Å beneath it as cut", "6 O, with Nb8O9 at 1.18 Å beneath it as cut"]}, "method": {"name": "r²SCAN on a slab", "program": "dft"}, "notes": ["The slab's two sides differ, so its energy and stress are their means, and any pair of numbers is in the order of the terminations.", "The slab is bare and stoichiometric. A learned potential (PET-OMat) chose its cut.", "The remaining notes are on the crystal's structure and ground state.", "r²SCAN binds monovalent Cu in oxides too weakly against divalent Cu and the metal, by about 0.1 eV for each Cu atom in our test against measurement. So it makes Cu₂O unstable against CuO and Cu, though the real one is stable.", "r²SCAN puts Cu's and Ag's filled d levels too high, so such a compound's gap is typically 0.8 to 1.5 eV too narrow, and can close."], "caution": "Some of these results are doubtful; see the notes after them.", "values": {"mean_surface_energy_J_per_m2": null, "ionisation_energy_eV": null, "electron_affinity_eV": null}, "structure": {"cell": {"a": 10.575, "b": 6.433, "c": 10.192, "beta": 100.25}, "sites": [["Cu", "4g", 0, 0.2497, 0], ["Nb", "4i", 0.0015, 0, 0.6857], ["Nb", "4i", 0.2445, 0, 0.9353], ["Nb", "4i", 0.3008, 0, 0.2725], ["Nb", "4i", 0.3797, 0, 0.666], ["O", "2c", 0, 0, 0.5], ["O", "4i", 0.0508, 0, 0.8899], ["O", "4i", 0.2028, 0, 0.7248], ["O", "4i", 0.3368, 0, 0.4898], ["O", "4i", 0.4119, 0, 0.8909], ["O", "8j", 0.046, 0.3144, 0.688], ["O", "8j", 0.1579, 0.1838, 0.3129], ["O", "8j", 0.2297, 0.3197, 0.8927]], "relaxed_in": "r²SCAN", "starting_structure": "a measured one from the Crystallography Open Database", "slab": {"atoms": 186, "thickness_A": 19.3, "surface_cell": {"a": 10.19, "b": 10.57, "gamma": 79.8}}}, "ground_state": {"method": "r²SCAN", "program": "dft", "energy_above_hull_meV_per_atom": 12, "magnetic_order": "none"}, "notes_on_the_results": {"notes": ["As cut, the slab seems to have an electric field inside, from a polar cut or from charge that passes between its sides, and it wasn't relaxed. Another termination of this face needn't have one. Such a field tilts a slab's levels, and makes its energy depend on its thickness. So its figures are unreliable, and none is given as a value.", "The cut breaks 11.3 Nb–O (2.08 to 2.10 Å) and 3.8 Cu–O (2.08 Å) bonds per nm², besides 3.8 Cu–O (2.87 to 2.91 Å) contacts, for the two new faces together."], "on_the_method": {"known_error": "None applies, since it gives no value."}}, "run_times": {"this_property": ["The learned potential PET-OMat, first guess at the structure, which DFT may not use (31 atoms): 12 s on 4 vCPUs (AMD EPYC).", "The learned potential PET-OMat, screening and relaxations of candidate slabs, 4 runs (at most 128 atoms): from 4.2 min (1 face) to 17 min (13 faces) on 16 vCPUs (AMD EPYC), summing to 36 min.", "r²SCAN single point, 18 runs: from 14 s (31 atoms, 105 k-points) to 18 min (93 atoms, 81 k-points, cell with vacuum) on 16 vCPUs, summing to 45 min.", "r²SCAN single point, 4 runs (31 atoms): from 19 s (32 k-points) to 25 s (40 k-points) on 4 vCPUs (AMD EPYC), summing to 89 s.", "r²SCAN relaxation in a fixed cell, 6 runs (cell with vacuum): from 18 s (62 atoms, 6 k-points, 7 steps) to 3.2 min (186 atoms, 4 k-points, 8 steps) on 16 vCPUs, summing to 8.1 min.", "r²SCAN single point with band energies, 4 runs: from 10 s (31 atoms, 50 k-points, bands at 1 k-point) to 2.9 min (186 atoms, 4 k-points, bands at 14 k-points, cell with vacuum) on 16 vCPUs (AMD EPYC), summing to 6.1 min.", "r²SCAN single point with band energies (31 atoms, 24 k-points, bands at 1 k-point): 16 s on 4 vCPUs (AMD EPYC).", "HSE06 single point with band energies (31 atoms, 50 k-points, bands at 7 k-points): 89 s on 16 vCPUs (AMD EPYC).", "HSE06 single point (124 atoms, 4 k-points, cell with vacuum): 28 min on 32 vCPUs (AMD EPYC).", "HSE06 single point, 2 runs (62 atoms, 6 k-points, cell with vacuum): 33 to 88 min each on 16 vCPUs (AMD EPYC).", "Together these used 73 vCPU-hours.", "These runs were for 5 cuts of its faces together."]}}